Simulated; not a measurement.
{"step": "C2H5* → CH3CH* + H*", "face": "RuAl(100)", "about": "Part of a network of reactions for the thermal atomic layer deposition of RuAl on itself. The slab was cut from the crystal at rev-vdW-DF2's lattice (a = 2.993 Å), and is 8.8 Å thick, with its lowest 57% of atoms held and Al outermost. In rev-vdW-DF2 it had the lowest surface energy of 8 endings of 5 low-index faces that aren't polar, each in its smallest cell, at chemical potentials midway between those of the film's equilibria with its two neighbouring solids. In rev-vdW-DF2's tests of this slab with Cl, CO and an adatom, a finer k-mesh than the energies' moved an energy of adsorption by up to 0.02 eV (0.9%), a wider cell (where the site was the same) by 0.02 eV (0.9%), and more held layers by 0.02 eV (1.2%), where the percentages are of those energies' mean size.", "method": "Plane-wave PAW DFT in our DFT code. rev-vdW-DF2 made the structures and vibrations, from starts that learned potentials proposed, and r²SCAN+rVV10, optB88-vdW and RPBE are single points on those structures. optB88-vdW is close kin to rev-vdW-DF2, so their agreement shows little, and RPBE has no dispersion, so it binds large fragments too weakly. A star marks what is adsorbed. Each fragment is alone in its cell on a clean face, where a film that grows is crowded and rough. Energies are electronic, with no zero-point energy unless they say so. The slab is Al48Ru36, with its lowest 48 atoms held, in a cell of 1.07 nm² by 25 Å, with a dipole correction. Its k-mesh is 2×2 shifted for structures and 3×3 for energies, which are extrapolated from a Gaussian smearing of 0.2 eV. Each energy had a search for lower electronic states. rev-vdW-DF2's also tested for a magnet, and the other methods have spin only where it found one. Wavenumbers are with the slab held still, so by the reduced mass the stretch of a bond to one of its atoms is too low, by up to about half where that atom is much the lighter. Reactants and products are each at their lowest found, and apart, from runs that aren't among those timed here. Atoms count as bonded within 1.22 times the sum of their covalent radii plus 0.1 Å, and hollows of different stacking aren't told apart.", "search": "The learned potential PET-MAD began 18 scans and 40 guesses with the bonds half made, and refined the lowest, which it also tried at 24 other places. Another learned potential climbed from 32 copies of the lowest tops. DFT tried 3 of the lowest paths, and a lower one may exist. Moves between sites and conformers are taken to be faster than the step. One calculator jumped between all these structures, which is the likely cause of any warning on its trajectory's energy.", "known_errors": ["Against 15 barriers of small molecules on Ru, Rh, Ir and NiAl, derived from measurements (three are those of functionals that match molecular beams, one of them RPBE), the mean absolute error was 0.41 eV (46% of the mean size) in rev-vdW-DF2, 0.50 (55%) in r²SCAN+rVV10, 0.35 (39%) in optB88-vdW and 0.16 (18%) in RPBE. On average rev-vdW-DF2 put the 7 from the gas 0.56 eV (77%) too low, the 5 splittings on the surface 0.29 eV (31%) too low and the 3 recombinations 0.28 eV (22%) too high. In rev-vdW-DF2, 29 differences between them of over 0.2 eV (0.87 on average) were 58% off, and 86% had the right sign. So rev-vdW-DF2 missed our pass mark (0.2 eV and 25%, with differences under 50% off and 85% right in sign). RPBE met it. Trends between faces are barely tested. No measured case had a halogen, a precursor or a large ligand, or was on Mo or a silicide.", "A random 162 steps were searched again on PET-MAD alone, about three times as hard and from another seed. In rev-vdW-DF2 its top was over 0.1 eV lower (about 14% of a typical barrier) in 24, and that much higher in 11. Only 10 of the lower ones were converged saddles that lead to the products, and those were at most 0.5 eV lower.", "As a test of the program alone, VASP made r²SCAN+rVV10 single points on the same structures for 1099 steps of smaller fragments without spin. Its barriers differed from our DFT code's by a mean 0.004 eV (0.6% of their mean size), and by at most 0.03."], "outcome": "The top is a saddle that was converged on DFT's forces, with a negative curvature along its mode. DFT relaxations from its two sides gave the structures before and after it. Those could stop at 0.05 eV/Å, so either may be a shelf and no true minimum.", "top_above_the_reactants_eV": {"rev-vdW-DF2": 1.86, "r²SCAN+rVV10": 1.93, "optB88-vdW": 1.96, "RPBE": 2.0, "range": "0.14 eV, 7% of their mean size (0.10 eV without RPBE)"}, "reaction_energy_eV": {"rev-vdW-DF2": 0.83, "r²SCAN+rVV10": 1.1, "optB88-vdW": 0.76, "RPBE": 0.85, "range": "0.34 eV, 38% of their mean size (0.34 eV without RPBE)", "signs": "agree"}, "rates": {"about": "By transition-state theory, at kT/h over the highest in free energy of the top and the two sides, with no tunnelling, diffusion or count of equivalent paths. Where two fragments meet, a constant is per site, and is to be multiplied by both coverages. The adsorbate's atoms vibrate harmonically on a rigid slab, with imaginary modes and those under 50 cm⁻¹ raised to that, which understates the entropy of what is loosely bound.", "°C": [200, 300, 400], "forward": {"rev-vdW-DF2_zero_point_change_to_the_top_eV": -0.19, "rev-vdW-DF2_prefactor_over_the_top_at_300_°C_per_s": "2.8e+12", "log10_rate_constant_per_s": {"rev-vdW-DF2": [-5.5, -2.3, 0.0], "r²SCAN+rVV10": [-6.2, -2.9, -0.5], "optB88-vdW": [-6.5, -3.2, -0.8], "RPBE": [-6.9, -3.4, -1.0], "range": [1.4, 1.1, 1.0], "range_without_RPBE": [1.0, 0.9, 0.8]}}, "backward": {"rev-vdW-DF2_zero_point_change_to_the_top_eV": -0.05, "rev-vdW-DF2_prefactor_over_the_top_at_300_°C_per_s": "1.1e+13", "log10_rate_constant_per_s": {"rev-vdW-DF2": [2.5, 4.4, 5.7], "r²SCAN+rVV10": [4.6, 6.1, 7.2], "optB88-vdW": [0.7, 2.9, 4.4], "RPBE": [1.4, 3.4, 4.9], "range": [3.9, 3.2, 2.8], "range_without_RPBE": [3.9, 3.2, 2.8]}}}, "in_rev-vdW-DF2": {"apart": {"C2H5*": "C to 1 Al", "CH3CH*": "C to 2 Al", "H*": "H to 1 Al"}, "along_the_path": {"before": {"eV_against_the_top_on_the_structures_mesh": -1.85, "parting_C1–H3_Å": 1.11, "bonded": "C to 1 Al"}, "top": {"eV_against_the_top_on_the_structures_mesh": 0.0, "parting_C1–H3_Å": 1.53, "bonded": "C to 2 Al; H to 1 Al and 1 Ru"}, "after": {"eV_against_the_top_on_the_structures_mesh": -0.86, "parting_C1–H3_Å": 2.37, "bonded": "C to 2 Al; H to 1 Ru"}}, "at_the_top": {"bonds_to_the_slab_Å": {"C1–Al(s)": [2.03, 2.39], "H3–Al(s)": [1.82], "H3–Ru(s)": [1.92]}, "own_bonds_Å": {"C1–H2": 1.11, "C1–C4": 1.51, "C4–H5": 1.12, "C4–H6": 1.1, "C4–H7": 1.1}, "bader_charge_e": -1.24, "bader_charges_e": {"C1": -0.95, "H2": -0.02, "H3": -0.21, "C4": 0.02, "H5": -0.06, "H6": -0.01, "H7": -0.0}, "work_function_eV": {"clean": 3.36, "with_it": 3.52}, "d_band_centre_of_the_bonded_atoms_when_clean_eV": -1.24, "largest_move_of_a_slab_atom_Å": 0.24, "wavenumbers_cm-1": "1272i 83 120 174 251 324 432 614 824 903 979 1019 1153 1274 1343 1400 1429 2767 2886 2920 2950", "structure_Å": "C1 0.00 0.00 1.80; H2 1.02 -0.17 2.19; H3 -0.54 0.80 0.61; C4 -0.94 0.54 2.85; H5 -1.88 0.92 2.39; H6 -0.52 1.38 3.44; H7 -1.26 -0.24 3.56; Al(s) 1.15 1.25 0.11; Al(s) -0.46 -1.19 0.23; Ru(s) -0.96 0.91 -1.26"}}, "run_times": ["a search for a fragment's poses with the learned potential PET-MAD (91 atoms): 183 s on 16 vCPUs (AMD EPYC).", "a search for a step's saddles with the learned potential PET-MAD (91 atoms): 1,118 s on 16 vCPUs (AMD EPYC).", "rev-vdW-DF2 search for a saddle and its ends in our DFT code, with the learned potential PET-MAD choosing the steps, 2 runs (91 atoms): 538 to 833 s each on 16 vCPUs (AMD EPYC).", "rev-vdW-DF2 relaxation of a slab in our DFT code (84 atoms): 28 s on 16 vCPUs (AMD EPYC).", "rev-vdW-DF2 single point on a slab in our DFT code, with a search for lower electronic states, 3 runs (84 to 91 atoms): 19 to 319 s each on 16 vCPUs (AMD EPYC).", "r²SCAN+rVV10 single point on a slab in our DFT code, with a search for lower electronic states, 2 runs (84 to 91 atoms): 89 to 185 s each on 16 vCPUs (AMD EPYC).", "optB88-vdW single point on a slab in our DFT code, with a search for lower electronic states, 2 runs (84 to 91 atoms): 42 to 81 s each on 16 vCPUs (AMD EPYC).", "RPBE single point on a slab in our DFT code, with a search for lower electronic states, 2 runs (84 to 91 atoms): 21 to 50 s each on 16 vCPUs (AMD EPYC).", "searches for saddles and their ends with a learned potential, and not DFT (91 atoms): 14 s on one shared H100.", "rev-vdW-DF2 force constants of an adsorbate by finite differences in our DFT code, 2 runs (91 atoms): 319 to 408 s each on 16 vCPUs (AMD EPYC)."]}